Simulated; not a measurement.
{"property": "binding of a point defect to a dislocation", "host": "ZnSe", "host_structure": "zinc-blende", "dislocation": "30° Shockley partial", "burgers_vector": "1/6⟨112⟩, 2.31 Å long", "line": "⟨110⟩", "glide_plane": "{111}", "core": "Se core", "form": "a bonding that the learned potential proposed", "defect": "Sb in place of Se", "series": ["Substitutes for Se, and its vacancy, at the 30° Shockley partial (Se core) in ZnSe, by defect", "Sb in place of Se at the dislocations of ZnSe, by dislocation"], "definition": "The defect's energy in the perfect crystal less that at its best place found at the core, each over the same cell without it, so that a positive value means attraction. The defect is defined by the atoms added and removed, and may take any shape. The main value has the Fermi level at the middle of each method's own gap, and on each side the charge that HSE06 makes stable there, among those found. The cores' own bands keep their filling.", "cell": "A periodic cell of 576 atoms, 16.0 Å long along the line, has two straight dislocations of opposite sign, joined by a ribbon of intrinsic stacking fault. Each lies 19 Å from the nearest other, and the cell was strained to cancel its mean stress, except along the line. The two cores are chemically unlike, and can carry opposite charges, which shifts each one's electrostatic potential. One dislocation takes the defect.", "method": "Plane-wave PAW DFT in our DFT code, at 0 K, with no vibrations or spin–orbit coupling. Every run has a cutoff of 330 eV (the middle of its fade, and below the program's default for many elements), with our DFT code's larger frozen core for Se, and Gaussian smearing of 0.01 eV. r²SCAN relaxed the structures, at its own lattice. The values in HSE06 and a dielectric-dependent r²SCAN hybrid (15.6% exact exchange, which is 1/ε∞ in r²SCAN) are single points on those. Each supercell's energy follows our DFT code's search for lower electronic states, magnetic ones included. The reference is a perfect supercell of 576 atoms with the same length along the line. Forces are under 0.02 eV/Å, at the k-point (¼, ¼, ¼). Charged cells have Kumagai and Oba's correction, with r²SCAN's static permittivity (a mean of 9.5), and the two cells are aligned by the potential at the atoms farthest from the cores. A charge counts only where our own test finds its carriers bound to the defect, and not spread through the cell or along a core. A carrier that only a hybrid's own relaxation would trap is missed.", "search": "At the core the learned potential PET-MAD made 68 relaxations, from unlike sites and from random leaps. At each charge of the main search another learned potential relaxed 48 starts. DFT relaxed 37 structures: the lowest of those and some sites picked for their strain or bonding, and at other charges its own lowest and some with a bond opened, and some for their likeness to the crystal's best. The perfect crystal was searched likewise, with 12 in DFT.", "known_errors": "This kind of calculation missed its small check against measurements. In Si, r²SCAN binds neutral O 44% and neutral B 90% more strongly than measured, and neutral Au 53% more weakly, though measurements average over sites. A weaker check of sites, mostly against images of nitride alloys, passed with 9 of 10: in eight cases in GaN, AlN and diamond (four from one experiment) r²SCAN puts the solute on the observed side of the core, as its size alone would, and in GaN it picks the dislocation that gathers more Al, but not the one that gathers more Mg. Binding energies in other hosts, and the charge levels, are unchecked. In 15 repeats, a cell with 1.8 times the atoms changed r²SCAN's binding by 0.025 eV (3%) on average, and by up to 0.08 eV (20%) for a charged dopant in GaAs. In 5, a longer line changed it by 0.016 eV (1%) on average. In 29 random cases, two searches from different seeds, one twice as wide and neither with exchanges of atoms, gave main values within 0.05 eV in 25. For a vacancy and an interstitial in SiC they differed by 0.6 and 0.7 eV (19 and 66%). In 6 cases the energy at some charge differed by over 0.1 eV, so the other charges and the levels are less sure. On 67 bindings in 14 semiconductors, r²SCAN in VASP differed by 0.024 eV (2%) on average, and at most by 0.18 eV (43%), for Cu in InP. That leaves out five in which VASP ended in another spin state, and those in which it gave no value. In 58 tests of r²SCAN, PBEsol and RPBE on small cells, these settings gave forces within 0.5% of those at 600 eV with the default cores.", "doubts": ["A charged defect's binding here includes the electrostatic potential of a charged line, which depends on the distance to the other core, and in a real crystal on its screening."], "charge": {"at_the_core": 1, "in_the_perfect_crystal": -1}, "binding_energy_eV": {"r²SCAN": 1.34, "HSE06": 1.69, "dielectric-dependent r²SCAN hybrid": 1.5}, "agreement": "All find attraction. They span 0.35 eV, or 23% of their mean size.", "by_charge": {"+3": {"r²SCAN at the core": "3 Zn + 2 Se at 2.64–3.30 Å, 0.0 μB, but not stable while the clean core is neutral, so the core itself may hold these carriers", "r²SCAN in the perfect crystal": "leaves holes in a band"}, "+2": {"r²SCAN at the core": "3 Zn + 1 Se at 2.60–2.83 Å, 1.0 μB, but not stable while the clean core is neutral, so the core itself may hold these carriers", "r²SCAN in the perfect crystal": "4 Zn at 2.62–2.72 Å, 2.9 μB, and metastable, as freeing carriers to a band gains 0.17 eV"}, "+1": {"r²SCAN at the core": "3 Zn + 1 Se at 2.53–2.74 Å, 0.0 μB", "r²SCAN in the perfect crystal": "4 Zn at 2.58–2.73 Å, 2.0 μB", "binding_eV": {"r²SCAN": 2.45, "HSE06": 2.8}}, "0": {"r²SCAN at the core": "3 Zn at 2.50–2.52 Å, 1.0 μB, and metastable, as freeing carriers to a band gains 0.38 eV", "r²SCAN in the perfect crystal": "4 Zn at 2.54–2.71 Å, 1.0 μB"}, "−1": {"r²SCAN at the core": "4 Zn at 2.51–2.55 Å, 0.0 μB", "r²SCAN in the perfect crystal": "4 Zn at 2.50–2.51 Å, 0.0 μB", "binding_eV": {"r²SCAN": -0.12, "HSE06": -0.16}}}, "charge_levels": {"about": "Transitions between the charges that count, in eV above the perfect crystal's valence edge, so with no shallow, hydrogen-like ones. HSE06 has only the charges that r²SCAN makes stable, or nearly so, in or near its gap, at the core or in the crystal. The core's are given only within the window in which the clean core stays neutral, as judged by the clean array's bands and by opening or forming a bond to trap two carriers, with like trials of one. Here it's narrowed by a deeper trap, which separate runs found by relaxing a guest's charged form without the guest.", "r²SCAN": {"crystal's_gap": 1.88, "in_the_perfect_crystal": {"+1/0": 0.14, "0/−1": 0.62}, "window": [0.73, 1.77], "at_the_core": {"+1/−1": 1.67}, "binding_eV_with_the_Fermi_level_at_the_window's_ends": [1.75, -0.12]}, "HSE06": {"crystal's_gap": 2.42, "in_the_perfect_crystal": {"+1/0": 0.38, "0/−1": 0.93}, "window": [1.09, 2.31], "at_the_core": {"+1/−1": 2.13}, "binding_eV_with_the_Fermi_level_at_the_window's_ends": [1.93, -0.16]}}, "by_place": {"about": "r²SCAN's binding at each unlike place that it relaxed, with the charge −1 there and in the perfect crystal. It leaves out 2 where the defect didn't hold that charge or the other dislocation changed, which may be lower.", "columns": ["x from the core's middle (Å)", "y", "the clean site's volume (% over the crystal's)", "nearest atoms", "binding (eV)"], "rows": [[-8.8, -10.2, 0.0, "4 Zn at 2.50–2.51 Å", 0.0, "between the dislocations"], [-0.2, 2.8, 4.6, "4 Zn at 2.51–2.55 Å", -0.12], [3.4, 2.9, 2.1, "4 Zn at 2.50–2.54 Å", -0.13], [-3.8, 3.0, 3.2, "4 Zn at 2.51–2.54 Å", -0.13], [-3.8, 2.9, 3.5, "4 Zn at 2.51–2.54 Å", -0.15], [-0.8, -3.6, -2.4, "4 Zn at 2.49–2.53 Å", -0.52], [1.4, -0.3, 8.7, "4 Zn at 2.48–2.57 Å", -0.68]]}, "structures_in_r²SCAN": {"about": "Of the main states. Atoms are given in Å from the guest, with z along the line, and at the core y normal to {111}. The crystal's nearest neighbours are 2.45 Å apart. A Löwdin charge depends on its basis, and suits only a comparison of the two places.", "clean_core": {"period_ang": 8.01, "in_8.01_ang_of_line": {"rings_of_3_4_5_or_7_atoms": {"4": 1}, "atoms_without_their_four_usual_neighbours": {"Se bonded to 3 Zn": 2}}, "shortest_and_longest_bonds_ang": {"Zn–Se": [2.36, 2.58]}, "least_and_greatest_bond_angle_deg": [85, 134]}, "at_the_core": {"ang_from_the_core's_middle": 2.0, "side": "level with its middle", "clean_site's_Voronoi_volume_percent_over_the_crystal's": -0.4, "clean_site's_neighbours": {"Zn": 4}, "electron's_potential_energy_at_the_clean_site_over_the_far_atoms'_eV": 0.74, "nearest_atoms": "3 Zn + 1 Se at 2.53–2.74 Å", "ang_off_its_site": 1.0, "host_atoms_that_moved_over_0.3_bonds": 3, "Lowdin_charge_e": -0.69, "moment_added_to_the_cell_muB": 0.0, "charge_correction_eV": 0.08, "atoms": ["Sb 0.00 0.00 0.00", "Zn 2.31 1.02 0.07", "Zn 0.00 -2.50 0.49", "Zn -2.21 1.00 0.88", "Se -0.06 -0.02 -2.74", "Se -3.52 0.15 -1.10", "Se -0.10 0.02 3.84", "Se 1.21 -3.34 -1.48", "Zn -2.27 0.98 -3.03", "Se 3.43 0.12 -1.91", "Se 1.87 3.45 -0.35", "Se 3.35 0.16 2.14", "Se -2.35 -3.20 0.76", "Se -1.83 3.43 1.34", "Zn -0.02 -2.42 -3.35", "Se 1.14 -3.22 2.52", "Zn -3.47 -2.30 -1.20"]}, "in_the_perfect_crystal": {"nearest_atoms": "4 Zn at 2.50–2.51 Å", "ang_off_its_site": 0.0, "host_atoms_that_moved_over_0.3_bonds": 0, "Lowdin_charge_e": -1.36, "moment_added_to_the_cell_muB": 0.0, "charge_correction_eV": 0.08, "atoms": ["Sb 0.00 0.00 0.00", "Zn -1.18 0.84 2.04", "Zn -1.18 0.84 -2.04", "Zn 0.00 -2.51 0.00", "Zn 2.36 0.84 0.00", "Se -0.01 0.01 -4.06", "Se -0.01 0.01 4.06", "Se -2.34 -3.33 0.00", "Se 1.17 -3.33 -2.03", "Se 1.17 -3.33 2.03", "Se 3.53 0.01 -2.03", "Se 2.36 3.32 0.00", "Se 3.53 0.01 2.03", "Se -3.52 0.01 -2.04", "Se -1.18 3.32 -2.04", "Se -3.52 0.01 2.04", "Se -1.18 3.32 2.04"]}}, "run_times": ["r²SCAN relaxation of the host alone in the dipole's cell, with a search for lower electronic states, in our DFT code (576 atoms): 45 s on one H100.", "a search of a defect's sites and shapes, with the learned potential PET-MAD, 2 runs (576 atoms): 180 to 283 s each on 16 vCPUs (AMD EPYC).", "r²SCAN relaxation of the defect in the dipole's cell, with a search for lower electronic states, in our DFT code, 37 runs (576 atoms): 46 to 313 s each on one H100.", "relaxations with a learned potential, and not DFT, 10 runs (576 atoms): 4 to 18 s each on one shared H100.", "r²SCAN relaxation of the host after the guest has left, in the dipole's cell, with a search for lower electronic states, in our DFT code, 7 runs (576 atoms): 54 to 70 s each on one H100.", "HSE06 single point of the defect in the dipole's cell, with a search for lower electronic states, in our DFT code, 5 runs (576 atoms): 100 to 111 s each on one H100.", "HSE06 single point of the host alone in the dipole's cell, with a search for lower electronic states, in our DFT code (576 atoms): 102 s on one H100.", "r²SCAN relaxation of carriers that the clean core traps, in the dipole's cell, with a search for lower electronic states, in our DFT code, 7 runs (576 atoms): 47 to 299 s each on one H100.", "HSE06 single point of carriers that the clean core traps, in the dipole's cell, with a search for lower electronic states, in our DFT code, 3 runs (576 atoms): 99 to 110 s each on one H100.", "dielectric-dependent r²SCAN hybrid single point of the defect in the dipole's cell, with a search for lower electronic states, in our DFT code (576 atoms): 135 s on one H100.", "dielectric-dependent r²SCAN hybrid single point of the host alone in the dipole's cell, with a search for lower electronic states, in our DFT code (576 atoms): 134 s on one H100.", "r²SCAN relaxation of the host alone in the perfect supercell, with a search for lower electronic states, in our DFT code (576 atoms): 46 s on one H100.", "r²SCAN relaxation of the defect in the perfect supercell, with a search for lower electronic states, in our DFT code, 12 runs (576 atoms): 44 to 584 s each on one H100.", "HSE06 single point of the defect in the perfect supercell, with a search for lower electronic states, in our DFT code, 4 runs (576 atoms): 100 to 140 s each on one H100.", "HSE06 single point of the host alone in the perfect supercell, with a search for lower electronic states, in our DFT code (576 atoms): 96 s on one H100.", "dielectric-dependent r²SCAN hybrid single point of the defect in the perfect supercell, with a search for lower electronic states, in our DFT code (576 atoms): 134 s on one H100.", "dielectric-dependent r²SCAN hybrid single point of the host alone in the perfect supercell, with a search for lower electronic states, in our DFT code (576 atoms): 143 s on one H100."]}